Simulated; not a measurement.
{"step": "Ta(CH3)3(NH)Cl2* → Ta(CH3)2(NH)Cl2* + CH3*", "face": "ε-TaN(10-11)", "about": "Part of a network of reactions for the thermal atomic layer deposition of TaN on itself. The slab was cut from the crystal at rev-vdW-DF2's lattice (a = 5.210, c = 2.913 Å), and is 9.2 Å thick, with its lowest 58% of atoms held and N outermost. In rev-vdW-DF2 it had the lowest surface energy of 12 endings with the film's own formula, of 4 low-index faces that aren't polar, each in its smallest cell. In rev-vdW-DF2's tests of this slab with Cl, CO and an adatom, a finer k-mesh than the energies' moved an energy of adsorption by up to 0.02 eV (0.7%), a wider cell (where the site was the same) by 0.006 eV (0.3%), and more held layers by 0.03 eV (1.1%), where the percentages are of those energies' mean size. Vibrations are taken on a rigid slab, so by the reduced mass the stretch of a bond to one of its N, other than H's, can be a quarter or more too low. The film is taken to be this form of the crystal, though it may grow in another, or be amorphous.", "method": "Plane-wave PAW DFT in our DFT code. rev-vdW-DF2 made the structures and vibrations, from starts that learned potentials proposed, and r²SCAN+rVV10, optB88-vdW and RPBE are single points on those structures. optB88-vdW is close kin to rev-vdW-DF2, so their agreement shows little, and RPBE has no dispersion, so it binds large fragments too weakly. A star marks what is adsorbed. Each fragment is alone in its cell on a clean face, where a film that grows is crowded and rough. Energies are electronic, with no zero-point energy unless they say so. The slab is Ta48N48, with its lowest 56 atoms held, in a cell of 1.12 nm² by 27.5 Å, with a dipole correction. Its k-mesh is 2×2 shifted for structures and 3×3 shifted for energies, which are extrapolated from a Gaussian smearing of 0.2 eV. Each energy had a search for lower electronic states. rev-vdW-DF2's also tested for a magnet, and the other methods have spin only where it found one. Wavenumbers are with the slab held still, so by the reduced mass the stretch of a bond to one of its atoms is too low, by up to about half where that atom is much the lighter. Reactants and products are each at their lowest found, and apart, from runs that aren't among those timed here. Atoms count as bonded within 1.22 times the sum of their covalent radii plus 0.1 Å, and hollows of different stacking aren't told apart.", "search": "The learned potential PET-MAD began 18 scans and 40 guesses with the bonds half made, and refined the lowest, which it also tried at 24 other places. Another learned potential climbed from 32 copies of the lowest tops. DFT tried 1 of the lowest paths, and a lower one may exist. Moves between sites and conformers are taken to be faster than the step. One calculator jumped between all these structures, which is the likely cause of any warning on its trajectory's energy.", "known_errors": ["Against 15 barriers of small molecules on Ru, Rh, Ir and NiAl, derived from measurements (three are those of functionals that match molecular beams, one of them RPBE), the mean absolute error was 0.41 eV (46% of the mean size) in rev-vdW-DF2, 0.50 (55%) in r²SCAN+rVV10, 0.35 (39%) in optB88-vdW and 0.16 (18%) in RPBE. On average rev-vdW-DF2 put the 7 from the gas 0.56 eV (77%) too low, the 5 splittings on the surface 0.29 eV (31%) too low and the 3 recombinations 0.28 eV (22%) too high. In rev-vdW-DF2, 29 differences between them of over 0.2 eV (0.87 on average) were 58% off, and 86% had the right sign. So rev-vdW-DF2 missed our pass mark (0.2 eV and 25%, with differences under 50% off and 85% right in sign). RPBE met it. Trends between faces are barely tested. No measured case had a halogen, a precursor or a large ligand, or was on Mo or a silicide.", "In all 26 whole reactions that were checked against tabulated enthalpies (of metal halides, carbonyls and RuO₄), all four methods put the way from the gaseous precursor to the film too far uphill, by a mean 1.6 to 1.9 eV a molecule (47% to 57% of the mean size). Their spread doesn't show this error, and how it's shared among the steps is unknown.", "A random 162 steps were searched again on PET-MAD alone, about three times as hard and from another seed. In rev-vdW-DF2 its top was over 0.1 eV lower (about 14% of a typical barrier) in 24, and that much higher in 11. Only 10 of the lower ones were converged saddles that lead to the products, and those were at most 0.5 eV lower.", "As a test of the program alone, VASP made r²SCAN+rVV10 single points on the same structures for 1099 steps of smaller fragments without spin. Its barriers differed from our DFT code's by a mean 0.004 eV (0.6% of their mean size), and by at most 0.03."], "outcome": "The top is a saddle that was converged on DFT's forces, with a negative curvature along its mode. DFT relaxations from its two sides gave the structures before and after it. Those could stop at 0.05 eV/Å, so either may be a shelf and no true minimum.", "top_above_the_reactants_eV": {"rev-vdW-DF2": 0.11, "r²SCAN+rVV10": 0.15, "optB88-vdW": 0.1, "RPBE": 0.05, "range": "0.10 eV, 98% of their mean size (0.05 eV without RPBE)"}, "reaction_energy_eV": {"rev-vdW-DF2": -1.75, "r²SCAN+rVV10": -1.83, "optB88-vdW": -1.78, "RPBE": -1.92, "range": "0.17 eV, 9% of their mean size (0.08 eV without RPBE)", "signs": "agree"}, "rates": {"about": "By transition-state theory, at kT/h over the highest in free energy of the top and the two sides, with no tunnelling, diffusion or count of equivalent paths. Where two fragments meet, a constant is per site, and is to be multiplied by both coverages. The adsorbate's atoms vibrate harmonically on a rigid slab, with imaginary modes and those under 50 cm⁻¹ raised to that, which understates the entropy of what is loosely bound.", "°C": [200, 300, 400], "forward": {"rev-vdW-DF2_zero_point_change_to_the_top_eV": -0.02, "rev-vdW-DF2_prefactor_over_the_top_at_300_°C_per_s": "2.1e+12", "log10_rate_constant_per_s": {"rev-vdW-DF2": [11.4, 11.5, 11.7], "r²SCAN+rVV10": [10.9, 11.2, 11.4], "optB88-vdW": [11.5, 11.7, 11.8], "RPBE": [12.0, 12.1, 12.1], "range": [1.1, 0.9, 0.7], "range_without_RPBE": [0.6, 0.5, 0.4]}}, "backward": {"rev-vdW-DF2_zero_point_change_to_the_top_eV": 0.04, "rev-vdW-DF2_prefactor_over_the_top_at_300_°C_per_s": "5.7e+11", "log10_rate_constant_per_s": {"rev-vdW-DF2": [-8.4, -5.0, -2.5], "r²SCAN+rVV10": [-9.8, -6.1, -3.5], "optB88-vdW": [-8.7, -5.2, -2.7], "RPBE": [-9.7, -6.0, -3.4], "range": [1.4, 1.1, 1.0], "range_without_RPBE": [1.4, 1.1, 1.0]}}}, "in_rev-vdW-DF2": {"apart": {"Ta(CH3)3(NH)Cl2*": "Ta to 4 Ta; C to 1 Ta (×2); H to 1 Ta (×2); Cl to 1 Ta; N to 2 Ta", "Ta(CH3)2(NH)Cl2*": "Ta to 1 N and 2 Ta; Cl to 1 Ta (×2); N to 2 Ta", "CH3*": "C to 1 Ta"}, "along_the_path": {"before": {"eV_against_the_top_on_the_structures_mesh": -0.11, "parting_Ta1–C6_Å": 2.38, "bonded": "Ta to 4 Ta; C to 1 Ta (×2); H to 1 Ta (×2); Cl to 1 Ta; N to 2 Ta"}, "top": {"eV_against_the_top_on_the_structures_mesh": 0.0, "parting_Ta1–C6_Å": 2.95, "bonded": "Ta to 4 Ta; C to 1 Ta (×2); Cl to 1 Ta; N to 2 Ta"}, "after": {"eV_against_the_top_on_the_structures_mesh": -0.64, "parting_Ta1–C6_Å": 4.58, "bonded": "Ta to 2 Ta; C to 2 Ta; C to 1 Ta; Cl to 1 Ta; N to 2 Ta"}}, "at_the_top": {"bonds_to_the_slab_Å": {"Ta1–Ta(s)": [3.1, 3.36, 3.5, 3.59], "C6–Ta(s)": [2.19], "C10–Ta(s)": [2.58], "Cl14–Ta(s)": [2.53], "N16–Ta(s)": [2.1, 2.13]}, "own_bonds_Å": {"Ta1–C2": 2.21, "Ta1–C10": 2.22, "Ta1–Cl14": 2.52, "Ta1–Cl15": 2.39, "Ta1–N16": 2.06}, "bader_charge_e": -1.55, "bader_charges_e": {"Ta1": 2.03, "C2": -0.38, "C6": -0.54, "C10": -0.53, "Cl14": -0.58, "Cl15": -0.58, "N16": -1.41}, "work_function_eV": {"clean": 4.28, "with_it": 4.75}, "d_band_centre_of_the_bonded_atoms_when_clean_eV": 0.9, "largest_move_of_a_slab_atom_Å": 0.2, "wavenumbers_cm-1": "78i 62 71 86 107 114 124 165 190 209 225 239 276 285 289 304 311 376 435 452 472 487 494 509 577 582 608 637 644 688 772 998 1158 1169 1208 1321 1344 1361 1377 1391 1399 2725 2783 2909 2934 2945 2991 2994 3018 3026 3283", "structure_Å": "Ta1 0.00 0.00 1.87; C2 -0.56 0.36 3.97; H3 -1.54 0.83 4.12; H4 0.21 0.98 4.47; H5 -0.56 -0.62 4.48; C6 -0.10 -2.94 1.71; H7 0.70 -3.74 1.69; H8 0.09 -2.45 2.68; H9 -1.09 -3.43 1.76; C10 -2.10 -0.72 1.80; H11 -1.93 -1.49 2.58; H12 -2.74 -1.26 1.07; H13 -2.71 0.08 2.22; Cl14 -0.53 2.46 1.96; Cl15 2.00 -0.79 2.91; N16 1.36 0.86 0.58; H17 2.20 1.12 1.11; Ta(s) 1.68 -0.20 -1.20; Ta(s) -1.74 -0.18 -0.70; Ta(s) 0.40 -2.74 -0.41; Ta(s) 0.34 2.45 -0.42"}}, "run_times": ["a search for a fragment's poses with the learned potential PET-MAD (113 atoms): 1,268 s on 16 vCPUs (Intel Xeon).", "a search for a step's saddles with the learned potential PET-MAD (113 atoms): 2,387 s on 16 vCPUs (Intel Xeon).", "rev-vdW-DF2 search for a saddle and its ends in our DFT code, with the learned potential PET-MAD choosing the steps (113 atoms): 932 s on 16 vCPUs (AMD EPYC).", "rev-vdW-DF2 relaxation of a slab in our DFT code (96 atoms): 72 s on 16 vCPUs (AMD EPYC).", "rev-vdW-DF2 single point on a slab in our DFT code, with a search for lower electronic states, 3 runs (96 to 113 atoms): 88 to 1,100 s each on 16 vCPUs (AMD EPYC, Intel Xeon).", "r²SCAN+rVV10 single point on a slab in our DFT code, with a search for lower electronic states, 2 runs (96 to 113 atoms): 280 to 658 s each on 16 vCPUs (AMD EPYC, Intel Xeon).", "optB88-vdW single point on a slab in our DFT code, with a search for lower electronic states, 2 runs (96 to 113 atoms): 127 to 132 s each on 16 vCPUs (AMD EPYC, Intel Xeon).", "RPBE single point on a slab in our DFT code, with a search for lower electronic states, 2 runs (96 to 113 atoms): 103 to 124 s each on 16 vCPUs (AMD EPYC, Intel Xeon).", "searches for saddles and their ends with a learned potential, and not DFT (113 atoms): 56 s on one shared H100.", "rev-vdW-DF2 force constants of an adsorbate by finite differences in our DFT code, 3 runs (113 atoms): 773 to 2,099 s each on 16 vCPUs (AMD EPYC, Intel Xeon)."]}